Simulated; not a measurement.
{"subject": "Diffusion of one Au adatom on Al(111) under 1.5% of biaxial tension", "series": ["Adatoms on Al(111) under 1.5% of biaxial tension, in which the adatom changes", "Au adatoms on Al(111), under strain, in which the biaxial strain changes"], "substrate": "The cell has Al₆₄ and one adatom, in 11.45 × 11.45 Å at 60°, and is 22.4 Å high. It was cut from the fcc crystal (a = 3.990 Å in r²SCAN+rVV10), with close-packed rows along x, and its lowest 32 atoms are held. The clean slab was relaxed in each semilocal method, also from one random shake, which found nothing lower by over 0.02 eV. No other reconstruction was tried, whatever the real face does.", "method": {"r²SCAN+rVV10": "Plane-wave PAW in the DFT code, with a cutoff of 450 eV (the middle of a smooth one), 3 × 3 k-points centred on Γ, Gaussian smearing of 0.15 eV extrapolated to zero, and a dipole correction. Sites and saddles were run without spin, unless a test of each found a lower magnetic state. Each site and saddle is converged to 0.03 eV/Å on DFT's own forces, and each saddle's DFT curvature along its path is negative or nearly zero, unless a doubt says otherwise. Forces had an SCF tolerance of 1e-6 eV an atom, which is looser than the default. Each energy had the default, and the program's search for lower electronic states.", "PBEsol": "Converged in the same way at its own lattice constant (+0.6%), with a cutoff of 420 eV. Its points began at r²SCAN+rVV10's, and it had no search of its own for other sites or paths.", "RPBE": "Converged in the same way at its own lattice constant (+1.9%), with a cutoff of 420 eV. Its points began at r²SCAN+rVV10's, and it had no search of its own for other sites or paths.", "search": "The learned potential PET-MAD-S v1.6.0 and then PET-OMAD-S v1.0.0, corrected to this case's 25 r²SCAN+rVV10 points, proposed the structures. From 6 unlike places it found 2 sites and traced 2 paths between sites, and 4 exchanges with one surface atom, of which DFT followed the lowest if it came within about 0.6 eV of the hops. Every energy here is DFT's, but which sites a saddle joins, and the stability of each point in other directions, rest on that corrected potential.", "left_out": "The energies have no zero-point or thermal part, and no spin–orbit coupling. The cell is neutral, and the surface has no defects but those named."}, "known_errors": ["No measurement on a strained, capped, alloyed or partly covered metal was compared. Against 87 measured barriers on flat faces, mostly of metals, r²SCAN+rVV10's median error is 26% (0.08 eV), more often too high than too low, which misses our mark of 20%. Between cases that share an adatom or a substrate and differ by over 0.1 eV, it has the right order in 169 of 186 pairs, with a mean error of 47% of the mean difference. The measurements have errors too, and those of different laboratories sometimes differ severalfold. On the 67 that all three have, the median errors are 25% in r²SCAN+rVV10, 26% in PBEsol and 19% in RPBE.", "Against 26 measured adsorption energies of metal atoms, nearly all on metals, r²SCAN+rVV10's median error is 26% (0.53 eV; always guessing the measured median gives 15%), and it binds too strongly in 21. That misses our mark of 10%.", "A harder search from other starts, begun on another potential, was made for 24 random cases of this sort. It changed none of 31 barriers by over 0.03 eV, and 2 more had a value in only one of the searches. Rearranged structures are only met by chance, and it met one over 0.1 eV below the usual search's lowest in 1 of those cases. In one its lowest site was 1.6 eV (20%) higher.", "In 15 random cases on flat metals, two more layers with a finer k-mesh and more vacuum changed barriers by a mean of 0.01 eV (2% of their mean size) and at most 0.03 eV, and adsorption energies by a mean of 0.04 eV (1% or less of their mean size) and at most 0.14 eV. In 1 case the larger cell gave no barrier. In one more the two cells' lowest sites were unlike structures, 2.8 eV apart.", "In 11 random cases on flat metals, a wider cell changed barriers by a mean of 0.01 eV (3% of their mean size) and at most 0.07 eV, and adsorption energies by a mean of 0.04 eV (1% of their mean size) and at most 0.11 eV. In one more the two cells' lowest sites were unlike structures, 1.1 eV apart."], "meanings": "An adsorption energy is from the clean slab and the free atom, and is negative where the atom binds. A barrier for hopping is the highest saddle on the lowest route that was found from the adatom's lowest site to a copy of it, less that site's energy. A structure counts as rearranged, and not as a site, if an atom of the slab has left its place, or if the adatom lies over 2 Å below where it would touch the slab from above (by covalent radii). In an exchange the adatom takes a surface atom's place, and that atom becomes the adatom. Its barrier also counts from the lowest site.", "energies_eV": {"barrier for hopping, in the easiest direction": {"r²SCAN+rVV10": 0.13, "PBEsol": 0.087, "RPBE": 0.119}, "barrier for exchange with a surface atom": {"r²SCAN+rVV10": 0.538, "PBEsol": 0.458, "RPBE": 0.465}, "adsorption energy": {"r²SCAN+rVV10": -3.768, "PBEsol": -3.849, "RPBE": -2.964}}, "agreement_between_methods": ["The barrier for hopping spans 0.043 eV among these 3 methods, or 38% of their mean size.", "The adsorption energy spans 0.885 eV among these 3 methods, or 25% of their mean size.", "Of the easiest hop and exchange, the easiest hop is lower in r²SCAN+rVV10, PBEsol and RPBE.", "They agree on the sign of each energy that more than one of them gives."], "rates_per_second": {"about": "At 25, 100, 250 and 400 °C, for crossing one copy of that saddle from the site that its barrier counts from, by transition-state theory with no tunnelling or recrossing. Every method takes r²SCAN+rVV10's prefactors, which treat the adatom alone, on a held slab, as a quantum harmonic oscillator. The prefactors haven't been checked against measurements, and an error of 0.1 eV in a barrier changes a rate 49-fold at 25 °C and 5.6-fold at 400 °C.", "hopping, in the easiest direction": {"prefactor": "1.5e12, 1.5e12, 1.5e12, 1.5e12 (from vibrations of 2.0, 2.0 and 3.1 THz at the site, and 2.7 and 3.1 THz across the saddle)", "note": "The barrier is under 3 kT from 100 °C in PBEsol, and from 250 °C in r²SCAN+rVV10 and RPBE. The motion is then no longer by separate hops, and the rate is only a scale.", "r²SCAN+rVV10": "9.4e9, 2.6e10, 8.3e10, 1.6e11", "PBEsol": "5.0e10, 9.9e10, 2.1e11, 3.3e11", "RPBE": "1.4e10, 3.7e10, 1.1e11, 1.9e11", "fastest_over_slowest": "5.3, 3.8, 2.6, 2.1"}, "exchange with a surface atom": {"prefactor": "1.5e12, 1.5e12, 1.5e12, 1.5e12 (assumed to be that for hopping in the easiest direction, so these rates may be tenfold off or more)", "r²SCAN+rVV10": "1.2e3, 8.0e4, 9.7e6, 1.4e8", "PBEsol": "2.7e4, 9.7e5, 5.7e7, 5.5e8", "RPBE": "2.0e4, 7.8e5, 4.9e7, 4.9e8", "fastest_over_slowest": "23, 12, 5.9, 4"}}, "routes_in_r²SCAN+rVV10": {"barrier for hopping, in the easiest direction": "Routes of this height span the whole plane. On the corrected potential one of them has 2 moves, of 1.7 and 1.7 Å, and advances by (-2.9, 0.0) Å.", "barrier for exchange with a surface atom": "On the corrected potential the Al atom that is pushed out ends 2.9 Å from where the adatom was."}, "sites_and_saddles_in_r²SCAN+rVV10": {"lowest site": {"place": "an fcc hollow (above no atom of the second layer)", "nearest_neighbours_A": "3 Al at 2.48", "height_over_the_clean_slab's_outermost_atom_A": 1.75, "most_displaced_atom_of_the_slab": "Al, by 0.16 Å", "adatom's_Bader_charge_e": -1.46, "adatom's_Hirshfeld_moment_muB": 0.0, "change_in_the_work_function_eV": 0.05, "atoms_around_the_adatom_A": "Au 0.00 0.00 0.00; Al 0.00 1.81 -1.70; Al -1.56 -0.90 -1.70; Al 1.57 -0.91 -1.70; Al -2.87 1.66 -1.75; Al 2.87 1.66 -1.75; Al 0.00 -3.32 -1.75"}, "saddle of the hop": {"energy_over_the_lowest_site_eV": 0.13, "place": "a bridge", "nearest_neighbours_A": "2 Al at 2.42, 1 Al at 2.73, 1 Al at 2.89", "height_over_the_clean_slab's_outermost_atom_A": 1.66, "most_displaced_atom_of_the_slab": "Al, by 0.29 Å", "adatom's_Bader_charge_e": -1.59, "adatom's_Hirshfeld_moment_muB": 0.0, "change_in_the_work_function_eV": 0.1, "adatom's_rough_share_of_the_motion_along_the_path": 0.9, "atoms_around_the_adatom_A": "Au 0.00 0.00 0.00; Al -0.94 1.44 -1.70; Al 0.78 -1.54 -1.70; Al 1.98 1.14 -1.49; Al -2.13 -1.23 -1.51; Al 0.64 0.37 -3.87; Al 3.56 -1.31 -1.68; Al 0.65 3.74 -1.68"}, "saddle of the exchange": {"energy_over_the_lowest_site_eV": 0.538, "nearest_neighbours_A": "1 Al at 2.40, 1 Al at 2.45, 1 Al at 2.46", "height_over_the_clean_slab's_outermost_atom_A": 1.37, "most_displaced_atom_of_the_slab": "Al, by 1.81 Å, with its neighbours 1 Au at 2.40, 1 Al at 2.57, 1 Al at 2.58 Å", "adatom's_Hirshfeld_moment_muB": 0.0, "change_in_the_work_function_eV": 0.13, "adatom's_rough_share_of_the_motion_along_the_path": 0.44, "atoms_around_the_adatom_A": "Au 0.00 0.00 0.00; Al -2.10 -1.16 0.04; Al 1.93 -0.61 -1.38; Al 0.37 2.02 -1.36; Al 0.20 -2.90 -1.29; Al -2.49 1.74 -1.31; Al 0.29 -1.39 -3.61; Al -1.11 1.03 -3.61; Al 3.24 1.93 -1.44; Al 1.75 1.07 -3.64"}, "end of the exchange": {"nearest_neighbours_A": "1 Al at 2.52, 2 Al at 2.56, 2 Al at 2.65, 2 Al at 2.82, 1 Al at 2.98", "height_over_the_clean_slab's_outermost_atom_A": -0.11, "most_displaced_atom_of_the_slab": "Al, by 2.08 Å, with its neighbours 1 Au at 2.52, 2 Al at 2.63 Å", "place": "in the place of the atom that it pushed out", "adatom's_Bader_charge_e": -2.77, "adatom's_Hirshfeld_moment_muB": 0.0, "change_in_the_work_function_eV": 0.06, "atoms_around_the_adatom_A": "Au 0.00 0.00 0.00; Al -1.53 -0.88 1.80; Al 2.54 -0.26 0.09; Al 1.05 2.33 0.09; Al 0.98 -1.11 -2.20; Al -0.48 1.40 -2.20; Al -1.90 2.08 0.15; Al 0.85 -2.68 0.15; Al -1.90 -1.09 -2.02; Al 2.42 1.40 -2.20; Al -2.05 -2.90 0.20; Al -3.55 -0.32 0.20; Al -0.51 -3.56 -2.15; Al -3.34 1.34 -2.15"}, "other site 1": {"energy_over_the_lowest_site_eV": 0.049, "place": "an hcp hollow (above an atom of the second layer)", "nearest_neighbours_A": "3 Al at 2.48", "height_over_the_clean_slab's_outermost_atom_A": 1.78, "most_displaced_atom_of_the_slab": "Al, by 0.14 Å", "adatom's_Bader_charge_e": -1.53, "adatom's_Hirshfeld_moment_muB": 0.0, "change_in_the_work_function_eV": 0.08, "atoms_around_the_adatom_A": "Au 0.00 0.00 0.00; Al -1.54 0.89 -1.73; Al 0.00 -1.78 -1.73; Al 1.54 0.89 -1.73; Al -2.88 -1.66 -1.78; Al 0.00 3.33 -1.78; Al 2.89 -1.66 -1.78; Al 0.00 0.00 -3.98"}}, "clean_surface": {"work_function_eV": {"r²SCAN+rVV10": 4.07, "PBEsol": 4.03, "RPBE": 3.89}}, "free_atom": {"moment_muB": {"r²SCAN+rVV10": 1.0, "PBEsol": 1.0, "RPBE": 1.0}}, "run_times": ["r²SCAN+rVV10 relaxation of a bulk metal in the DFT code (1 atoms): 7 s on 8 vCPUs (AMD EPYC).", "r²SCAN+rVV10 relaxation of a clean slab (64 atoms): 76 s on 16 vCPUs (AMD EPYC).", "search for sites and paths on the learned potential PET-MAD-S v1.6.0 (65 atoms): 239 s on 8 vCPUs (Intel Xeon).", "r²SCAN+rVV10 single points that steer the search in the DFT code, 4 runs (65 atoms): 10 to 12 s each on one H100.", "search for sites and paths on the learned potential PET-OMAD-S v1.0.0, corrected to the DFT points so far, 5 runs (65 atoms): 116 to 304 s each on 8 vCPUs (AMD EPYC, Intel Xeon).", "r²SCAN+rVV10 points that settle a minimum, and its search for lower states, in the DFT code, 3 runs (65 atoms): 22 to 28 s each on one H100.", "r²SCAN+rVV10 points that settle a saddle, and its search for lower states, in the DFT code, 3 runs (65 atoms): 24 to 31 s each on one H100.", "r²SCAN+rVV10 single point of a clean slab, with the search for lower states, in the DFT code (64 atoms): 352 s on 16 vCPUs (Intel Xeon).", "r²SCAN+rVV10 states of a free atom in the DFT code (1 atoms): 21 s on 8 vCPUs (AMD EPYC).", "r²SCAN+rVV10 single points for the adatom's vibrations in the DFT code, 2 runs (65 atoms): 15 to 23 s each on one H100.", "PBEsol relaxation of a bulk metal in the DFT code (1 atoms): 5 s on 8 vCPUs (AMD EPYC).", "PBEsol relaxation of a clean slab, 2 runs (64 atoms): 25 to 54 s each on 16 vCPUs (AMD EPYC, Intel Xeon).", "PBEsol single point of a clean slab, with the search for lower states, in the DFT code (64 atoms): 54 s on 16 vCPUs (AMD EPYC).", "PBEsol states of a free atom in the DFT code (1 atoms): 10 s on 8 vCPUs (AMD EPYC).", "PBEsol points that settle a minimum, and its search for lower states, in the DFT code, 2 runs (65 atoms): 18 s each on one H100.", "PBEsol points that settle a saddle, and its search for lower states, in the DFT code, 2 runs (65 atoms): 22 to 25 s each on one H100.", "RPBE relaxation of a bulk metal in the DFT code (1 atoms): 6 s on 8 vCPUs (AMD EPYC).", "RPBE relaxation of a clean slab, 2 runs (64 atoms): 21 to 111 s each on 16 vCPUs (Intel Xeon).", "RPBE single point of a clean slab, with the search for lower states, in the DFT code (64 atoms): 103 s on 16 vCPUs (Intel Xeon).", "RPBE states of a free atom in the DFT code (1 atoms): 9 s on 8 vCPUs (AMD EPYC).", "RPBE points that settle a minimum, and its search for lower states, in the DFT code, 2 runs (65 atoms): 19 to 24 s each on one H100.", "RPBE points that settle a saddle, and its search for lower states, in the DFT code, 2 runs (65 atoms): 21 to 24 s each on one H100."]}